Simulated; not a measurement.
{"material": "amorphous SiO₂/largely crystalline HfO₂ with an oxide layer of 50% Be and 50% Mg, at 10.9×10¹⁴ cations/cm²", "family": "thinner and thicker dipole layers between amorphous silica and largely crystalline hafnia", "design": {"dopant": "Be", "codopant": "Mg", "share": 50, "cations": 12}, "added_cations_1e14_per_cm2": {"Be": 5.44, "Mg": 5.44}, "method": "Learned potentials made this structure. NEP89 quenched the two films, and PET-MAD relaxed them, and then, with every mass set to 25 u, melted the middle of the stack at 5000 K, held it at 3200 K for 4.5 ps, cooled it to 1400 K in 9 ps and then to 100 K, and relaxed it. r²SCAN at 500 eV (PAW, Γ point, dipole correction) then relaxed it for up to 12 steps, towards 0.12 eV/Å. Atoms tagged 0 stayed where the potentials put them, and those tagged 2 moved as one body. The undoped stacks' and crystalline oxides' values were calculated beforehand in the DFT code, with the same PAW files. A threshold shift is the vacuum step of a blank, which is the same stack with a layer of HfO₂, less this stack's. The blank's layer has as many cations as this one. What HSE06 adds to the blank is taken from a blank with eight. No cell was tested for whether bonds still join the silica to the hafnia.", "check_against_measurements": "At this dose the method failed its check. With La, Al and Y, mean shifts from the blank were 0.37 V off, where predicting no shift gives 0.29, though the three came out in the measured order. From the stack with no layer, which wasn't the check's zero, they were 0.20 V off. The measured values were interpolated or scaled from other doses, and the other elements and quantities are unchecked at this one. No measured shift was compared for Be. Measured with Mg alone, in other stacks: −0.2 V (Ritzenthaler et al., ICICDT 2015) and −0.5 V (Sato et al., VLSI Symposium 2008), both at unknown doses.", "limits": "There is no silicon channel, gate metal or fixed charge, and the layer was put at the interface by hand. The potentials have no explicit long-range electrostatics. PET-MAD's energies favour large dipoles more than r²SCAN's do, so it probably exaggerates differences between layers. The slab's free faces can set its gap. The melt's height is fixed by an assumed volume for each oxide, which the added thickness mostly repeats.", "note": "This is one small glass. Its step scatters from glass to glass by 0.6 to 1.2 V, depending on the layer, so only the mean of many is a prediction. A state's shares are as the DFT code divides it among the atoms, and another division would give other shares.", "zero_of_the_shifts": "The blank only adds HfO₂ to HfO₂, which should shift nothing, yet its vacuum step lies 0.41 ± 0.05 V from that of the stack with no layer, for an unknown cause. So the zero of these shifts is unsure by about that much, and those from the blank were mostly more negative than the measured ones. This layer's mean shift is negative from the blank and positive from the stack with no layer, so the calculation doesn't show which way it moves a threshold.", "threshold_shift_of_all_cells_V": {"mean": -0.399, "standard_error": 0.084, "cells": 128, "mean_from_the_stack_with_no_layer": 0.011}, "r2SCAN": {"vacuum_step_hafnia_less_silica_eV": -1.481, "slab_gap_eV": 3.74, "highest_filled_state_shares": {"Si": 0.01, "O": 0.94, "Hf": 0.02, "Mg": 0.03, "Be": 0.0}, "lowest_empty_state_shares": {"Si": 0.0, "O": 0.44, "Hf": 0.56, "Mg": 0.0, "Be": 0.0}, "threshold_shift_V": -0.634, "largest_force_left_eV_per_angstrom": 0.099, "dopants": {"Be": {"effective_coordination_number": 3.38, "oxygen_bond_angstrom": 1.592, "share_of_its_oxygens_on_Si": 0.35, "share_of_its_oxygens_on_Hf": 0.65}, "Mg": {"effective_coordination_number": 4.19, "oxygen_bond_angstrom": 2.011, "share_of_its_oxygens_on_Si": 0.48, "share_of_its_oxygens_on_Hf": 0.62}}, "Si_O_Si_bridges": 42, "oxygens_on_one_Si": 12, "O_O_bonds": 0}, "structure_from_the_learned_potentials": {"cell_angstrom": [10.5, 10.5, 29.0], "elements": "Si O Si O Si O Si Si O O O Si O Si O O O Si O O O O Si O Si O O O O Si O O O O O O Si Si Si Si Si O O O O O Si O O O O O O O O O Si O O O Si Si O O O Si O Si O O Si Si O O Hf Hf O O Hf O Hf O O O O Hf Hf O Hf O Hf O O Hf O O O O O Hf O Hf O O O O Hf O O O O Hf O O Hf O O Hf Hf O O Hf O Hf Hf O Hf O O O Hf O O O Hf O O O O O O Hf Hf O Mg O O Be Mg O O Be O O Mg Be Mg O Be Be O Mg O O O Mg Be O", "tags": "010100001111110111111101100110010010111010000111100000100001010011010010121221122121122112221112211121211111221211112211122212121221221222121222111111111111111111111111", "positions_angstrom": [[3.743, 9.258, 7.525], [6.024, 2.605, 11.045], [0.996, 9.025, 6.683], [3.551, 1.652, 11.113], [5.669, 6.847, 7.691], [3.729, 0.395, 7.738], [1.188, 6.043, 6.364], [9.689, 3.949, 6.132], [7.323, 2.325, 15.08], [4.212, 4.724, 13.485], [10.149, 6.112, 12.331], [8.696, 1.199, 9.597], [1.533, 7.939, 10.678], [2.539, 8.015, 11.954], [6.398, 7.084, 9.116], [9.655, 8.854, 12.464], [2.007, 5.034, 12.188], [0.447, 4.751, 11.858], [0.21, 4.626, 10.24], [8.82, 10.286, 10.42], [3.712, 2.34, 16.315], [0.156, 3.458, 12.773], [3.985, 4.706, 6.485], [7.502, 3.744, 12.776], [3.568, 1.593, 14.822], [5.349, 4.508, 5.559], [6.988, 3.467, 7.393], [8.593, 2.566, 10.512], [2.668, 2.71, 13.991], [10.188, 5.199, 8.798], [9.614, 4.097, 7.76], [8.759, 1.232, 13.116], [8.946, 6.193, 9.082], [3.477, 3.138, 6.724], [3.703, 6.883, 11.918], [4.702, 2.614, 8.805], [4.447, 1.976, 17.728], [10.294, 7.47, 13.188], [4.546, 2.772, 10.424], [4.295, 1.884, 7.421], [7.4, 3.489, 11.201], [2.595, 9.152, 6.375], [4.532, 5.652, 7.735], [8.241, 4.316, 5.427], [0.747, 9.041, 8.294], [4.091, 4.308, 10.816], [3.599, 5.232, 12.059], [7.969, 7.67, 10.983], [1.473, 7.851, 13.23], [8.18, 1.117, 6.389], [0.695, 7.567, 6.016], [9.844, 1.242, 8.398], [0.072, 10.287, 6.195], [0.232, 5.026, 5.546], [1.746, 0.019, 10.164], [2.716, 5.594, 5.96], [6.854, 4.629, 6.242], [5.634, 1.477, 6.608], [7.288, 1.22, 8.8], [5.457, 3.275, 17.988], [9.772, 1.103, 6.747], [8.266, 9.174, 11.512], [5.046, 8.304, 7.188], [3.22, 8.6, 8.918], [7.244, 4.985, 10.538], [7.63, 6.458, 9.965], [6.85, 6.189, 6.751], [1.77, 9.04, 9.51], [0.929, 5.877, 7.975], [10.278, 2.436, 5.948], [2.466, 0.506, 11.538], [7.044, 1.832, 7.303], [6.381, 6.413, 17.735], [3.161, 3.039, 21.56], [7.04, 0.685, 13.839], [1.913, 6.531, 23.147], [6.016, 4.786, 23.57], [0.982, 2.42, 17.693], [3.189, 8.382, 17.722], [0.766, 4.782, 23.573], [1.913, 3.034, 23.147], [2.29, 7.616, 16.142], [8.411, 3.033, 21.561], [8.816, 3.728, 17.438], [7.768, 10.07, 15.2], [9.824, 8.282, 22.042], [7.163, 3.034, 23.147], [1.346, 1.001, 12.599], [1.637, 2.533, 19.641], [0.768, 8.282, 23.567], [4.575, 8.286, 22.042], [5.69, 10.035, 21.757], [4.72, 4.89, 19.953], [8.951, 8.769, 16.062], [0.362, 2.14, 15.081], [0.768, 1.284, 23.57], [8.41, 6.537, 21.56], [9.798, 10.102, 17.551], [3.471, 5.928, 17.521], [6.419, 6.679, 19.71], [3.209, 4.787, 23.519], [8.024, 5.655, 16.179], [0.439, 6.53, 21.757], [2.253, 10.09, 17.632], [4.496, 7.61, 19.599], [1.765, 7.461, 19.031], [3.038, 5.975, 19.489], [9.772, 8.355, 19.884], [0.441, 3.034, 21.756], [3.159, 10.033, 21.559], [3.476, 1.833, 19.015], [9.826, 4.782, 22.044], [10.234, 1.68, 19.936], [7.143, 4.526, 19.631], [8.43, 9.817, 19.22], [7.332, 7.466, 15.655], [8.46, 1.287, 23.518], [1.912, 10.032, 23.144], [0.332, 3.913, 16.284], [7.828, 1.366, 18.862], [9.762, 7.403, 14.674], [9.826, 1.284, 22.043], [6.017, 1.284, 23.572], [7.161, 6.535, 23.146], [8.686, 3.164, 19.372], [3.21, 8.284, 23.517], [10.377, 6.6, 18.935], [3.209, 1.286, 23.512], [7.113, 8.426, 19.915], [8.457, 4.785, 23.515], [4.575, 4.785, 22.043], [9.391, 4.647, 15.107], [8.46, 8.284, 23.519], [8.409, 10.036, 21.561], [0.857, 0.581, 16.62], [5.689, 3.034, 21.758], [3.16, 6.534, 21.56], [6.018, 8.287, 23.569], [5.532, 0.821, 17.401], [0.437, 10.033, 21.757], [0.79, 5.568, 17.374], [4.577, 1.284, 22.041], [7.163, 10.034, 23.148], [5.689, 6.536, 21.755], [10.244, 0.129, 13.388], [5.024, 8.686, 16.912], [0.185, 9.805, 15.141], [5.781, 3.952, 19.356], [5.092, 5.064, 16.977], [7.331, 9.232, 17.568], [5.003, 1.499, 14.086], [5.934, 9.87, 17.268], [1.846, 4.426, 19.653], [9.79, 4.877, 19.906], [8.964, 3.034, 13.921], [2.128, 6.021, 16.491], [1.971, 8.956, 14.823], [9.12, 7.055, 17.479], [1.149, 2.378, 13.544], [6.402, 7.811, 16.886], [7.044, 9.751, 12.344], [6.025, 3.623, 14.112], [3.104, 9.552, 12.124], [2.68, 0.274, 15.09], [2.043, 4.808, 15.402], [7.256, 2.056, 16.987], [2.904, 4.224, 14.292], [6.35, 4.816, 15.594]]}, "structure_after_r2SCAN": {"cell_angstrom": [10.5, 10.5, 29.0], "elements": "Si O Si O Si O Si Si O O O Si O Si O O O Si O O O O Si O Si O O O O Si O O O O O O Si Si Si Si Si O O O O O Si O O O O O O O O O Si O O O Si Si O O O Si O Si O O Si Si O O Hf Hf O O Hf O Hf O O O O Hf Hf O Hf O Hf O O Hf O O O O O Hf O Hf O O O O Hf O O O O Hf O O Hf O O Hf Hf O O Hf O Hf Hf O Hf O O O Hf O O O Hf O O O O O O Hf Hf O Mg O O Be Mg O O Be O O Mg Be Mg O Be Be O Mg O O O Mg Be O", "tags": "010100001111110111111101100110010010111010000111100000100001010011010010121221122121122112221112211121211111221211112211122212121221221222121222111111111111111111111111", "positions_angstrom": [[3.743, 9.258, 7.525], [6.102, 2.642, 11.035], [0.996, 9.025, 6.683], [3.65, 1.662, 11.099], [5.669, 6.847, 7.691], [3.729, 0.395, 7.738], [1.188, 6.043, 6.364], [9.689, 3.949, 6.132], [7.6, 2.428, 15.034], [4.409, 4.827, 13.369], [10.272, 6.14, 12.32], [8.705, 1.2, 9.59], [1.563, 7.966, 10.675], [2.644, 8.033, 11.887], [6.398, 7.084, 9.116], [9.766, 8.853, 12.459], [2.145, 5.142, 12.106], [0.589, 4.799, 11.819], [0.264, 4.648, 10.223], [8.858, 10.291, 10.413], [4.1, 2.524, 16.174], [0.369, 3.486, 12.712], [3.985, 4.706, 6.485], [7.7, 3.779, 12.715], [3.852, 1.736, 14.715], [5.349, 4.508, 5.559], [6.988, 3.467, 7.393], [8.646, 2.6, 10.443], [2.889, 2.805, 13.9], [10.188, 5.199, 8.798], [9.614, 4.097, 7.76], [8.954, 1.318, 12.998], [8.946, 6.193, 9.082], [3.477, 3.138, 6.724], [3.844, 6.949, 11.786], [4.702, 2.614, 8.805], [4.854, 2.15, 17.578], [10.458, 7.492, 13.177], [4.624, 2.792, 10.415], [4.295, 1.884, 7.421], [7.481, 3.522, 11.16], [2.595, 9.152, 6.375], [4.532, 5.652, 7.735], [8.241, 4.316, 5.427], [0.747, 9.041, 8.294], [4.171, 4.336, 10.735], [3.743, 5.304, 11.962], [8.004, 7.691, 10.983], [1.627, 7.87, 13.196], [8.18, 1.117, 6.389], [0.695, 7.567, 6.016], [9.844, 1.242, 8.398], [0.072, 10.287, 6.195], [0.232, 5.026, 5.546], [1.794, 0.045, 10.154], [2.716, 5.594, 5.96], [6.854, 4.629, 6.242], [5.634, 1.477, 6.608], [7.288, 1.22, 8.8], [5.874, 3.445, 17.838], [9.772, 1.103, 6.747], [8.354, 9.177, 11.528], [5.046, 8.304, 7.188], [3.22, 8.6, 8.918], [7.244, 5.016, 10.53], [7.641, 6.486, 9.967], [6.85, 6.189, 6.751], [1.777, 9.064, 9.504], [0.929, 5.877, 7.975], [10.278, 2.436, 5.948], [2.564, 0.525, 11.506], [7.044, 1.832, 7.303], [6.736, 6.542, 17.609], [3.69, 3.183, 21.453], [7.278, 0.789, 13.802], [2.442, 6.674, 23.039], [6.545, 4.929, 23.463], [1.377, 2.572, 17.586], [3.531, 8.535, 17.592], [1.295, 4.925, 23.465], [2.442, 3.177, 23.039], [2.634, 7.768, 16.021], [8.94, 3.176, 21.453], [9.194, 3.819, 17.336], [8.154, 10.215, 15.115], [10.354, 8.425, 21.935], [7.692, 3.177, 23.04], [1.495, 1.02, 12.607], [2.079, 2.7, 19.513], [1.297, 8.425, 23.459], [5.104, 8.429, 21.935], [6.219, 10.178, 21.649], [5.194, 5.05, 19.831], [9.264, 8.91, 16.035], [0.615, 2.225, 15.029], [1.297, 1.427, 23.462], [8.939, 6.68, 21.452], [10.143, 10.258, 17.489], [3.837, 6.085, 17.394], [6.856, 6.811, 19.578], [3.738, 4.93, 23.411], [8.382, 5.849, 16.016], [0.968, 6.673, 21.649], [2.586, 10.235, 17.544], [4.956, 7.757, 19.492], [2.18, 7.588, 18.925], [3.502, 6.144, 19.387], [10.235, 8.51, 19.78], [0.97, 3.177, 21.649], [3.688, 10.176, 21.451], [3.891, 2.002, 18.864], [10.354, 4.925, 21.936], [10.695, 1.822, 19.838], [7.595, 4.662, 19.522], [8.836, 9.944, 19.179], [7.634, 7.652, 15.575], [8.989, 1.43, 23.411], [2.441, 10.175, 23.036], [0.65, 4.04, 16.193], [8.21, 1.514, 18.841], [9.975, 7.414, 14.687], [10.355, 1.428, 21.935], [6.546, 1.427, 23.464], [7.69, 6.678, 23.038], [9.124, 3.291, 19.285], [3.739, 8.427, 23.41], [10.784, 6.73, 18.839], [3.738, 1.429, 23.404], [7.558, 8.547, 19.877], [8.986, 4.928, 23.408], [5.104, 4.928, 21.936], [9.713, 4.727, 14.997], [8.99, 8.428, 23.411], [8.938, 10.179, 21.454], [1.176, 0.706, 16.543], [6.218, 3.178, 21.65], [3.689, 6.678, 21.452], [6.547, 8.43, 23.462], [5.927, 0.984, 17.28], [0.966, 10.176, 21.649], [1.128, 5.717, 17.261], [5.106, 1.427, 21.933], [7.692, 10.178, 23.04], [6.218, 6.679, 21.648], [10.381, 0.163, 13.373], [5.383, 8.854, 16.813], [0.499, 9.87, 15.082], [6.231, 4.118, 19.2], [5.452, 5.231, 16.819], [7.687, 9.377, 17.519], [5.276, 1.667, 13.957], [6.311, 10.024, 17.177], [2.318, 4.588, 19.54], [10.268, 4.985, 19.8], [9.196, 3.108, 13.861], [2.47, 6.157, 16.383], [2.285, 9.093, 14.683], [9.431, 7.169, 17.457], [1.354, 2.424, 13.502], [6.718, 7.952, 16.804], [7.172, 9.778, 12.396], [6.279, 3.707, 14.066], [3.21, 9.569, 12.07], [3.0, 0.407, 15.019], [2.35, 4.943, 15.306], [7.65, 2.235, 16.94], [3.148, 4.319, 14.192], [6.713, 4.994, 15.436]]}, "run_times": ["melt and quench of 2 cells with the learned potential PET-MAD, 64 runs (168 atoms): 2,767 to 6,503 s each on 4 vCPUs (AMD EPYC, Intel Xeon).", "r²SCAN relaxation, 128 runs (168 atoms): 121 to 727 s each on 16 vCPUs (AMD EPYC, Intel Xeon).", "HSE06 single point, 4 runs (168 atoms): 395 to 955 s each on 16 vCPUs (AMD EPYC, Intel Xeon)."]}